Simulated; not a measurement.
{"formula": "TeI4", "space_group": "I4_1/amd", "property": "relaxed structure and ground state", "method": {"name": "vdW-DF3-opt2", "program": "VASP 6.6.1", "in_general": "The crystal is relaxed with density functional theory in VASP, a plane-wave PAW code, using vdW-DF3-opt2, a nonlocal van der Waals functional, with spin. DFT starts from a learned potential's guess (PET-MAD or PET-OMat) where that lies near the starting structure, and from the starting structure too where the guess goes far. A few collinear magnetic orders are tried wherever a moment survives, and the relaxation keeps the starting symmetry unless such an order lowers it. All this is at 0 K, for perfectly ordered crystals, without zero-point energy, spin–orbit coupling or a Hubbard U. VASP gives the energies, forces and stresses, and our own optimiser moves the atoms and the cell, with the stress corrected for the finite cutoff.", "caveats": ["Spin–orbit coupling, which is left out, may narrow this gap. In our tests on 207 iodides, pooled over methods from PBE and r²SCAN to hybrids and G₀W₀, it took 0.2 eV off the gap in the median, and up to 0.5."]}, "values": {"volume_Å3_per_atom": 40.96, "density_g_per_cm3": 5.15, "formation_energy_eV_per_atom": -0.091, "band_gap_eV": 1.31, "least_direct_gap_eV": 1.35, "magnetic_order": "none"}, "structure": {"origin_choice": 2, "cell": {"a": 16.762, "c": 11.662}, "sites": [["Te", "16h", 0, 0.1102, 0.2289], ["I", "16h", 0, 0.1186, 0.5071], ["I", "16h", 0, 0.1261, -0.0099], ["I", "32i", 0.1263, -0.0005, 0.2409]], "relaxed_in": "vdW-DF3-opt2", "starting_structure": "a calculated one from the Materials Project", "before_relaxation": {"space_group": "I4_1/amd", "origin_choice": 2, "cell": {"a": 17.337, "c": 12.095}, "sites": [["Te", "16h", 0, 0.1116, 0.23], ["I", "16h", 0, 0.124, 0.5014], ["I", "16h", 0, 0.1259, 0.0015], ["I", "32i", 0.1201, 0.0045, 0.2399]]}}, "notes_on_the_results": {"notes": ["Relaxed TeI₄: space group I4_1/amd, 40 atoms in the primitive cell, 40.96 Å³ per atom, 5.15 g/cm³", "Neighbours: Te has 6 I (3 at 2.80 to 2.82 and 3 at 3.22 to 3.25 Å). I1 has 3 Te (2 at 3.22 and 1 at 3.25 Å). I2 has 1 Te at 2.80 Å. I3 has 1 Te at 2.82 Å.", "The strongest bonds, judged by their lengths, form separate Te₄I₁₆ groups, and the shortest contact between those is I–I at 3.98 Å.", "Formation energy: −0.091 eV per atom, from trigonal Te (space group P3_121) and solid I₂ (space group Cmce).", "Magnetism: no moments survive from a start with parallel spins.", "Band gap (vdW-DF3-opt2): 1.31 eV, indirect, from Γ to a point near k = (0, 0, 0.6). The least direct gap is 1.35 eV, at a point near k = (1, 0, 0.05). Spin–orbit coupling, which is left out, may narrow this gap. In our tests on 207 iodides, pooled over methods from PBE and r²SCAN to hybrids and G₀W₀, it took 0.2 eV off the gap in the median, and up to 0.5. Here k is in the reciprocal axes of the conventional cell."]}, "run_times": {"this_calculation": ["The learned potential PET-MAD, first guess at the structure, which DFT may not use (40 atoms): 12 s on 4 vCPUs (AMD EPYC).", "VASP, vdW-DF3-opt2 single point (40 atoms, 4 k-points, spin-polarised, light settings): 3.6 min on 32 vCPUs (AMD EPYC).", "The learned potential PET-OMat, finite-difference Hessian to precondition DFT's relaxation, 2 runs (40 atoms): 11 to 12 s each on 4 vCPUs (AMD EPYC).", "VASP, vdW-DF3-opt2 relaxation, 2 runs (40 atoms): 18 min (4 k-points, 6 steps) and 20 min (3×3×3 k-mesh, 3 steps) on 32 vCPUs (AMD EPYC).", "VASP, vdW-DF3-opt2 single point with band energies (40 atoms, 2×2×2 k-mesh, bands at 145 k-points): 36 min on 32 vCPUs (AMD EPYC).", "Together these used 41 vCPU-hours."]}}